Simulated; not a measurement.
{"formula": "U2H2IBr3", "space_group": "P3m1", "property": "a calculation that gave no result", "of": {"calculation": "an absorption spectrum", "settings": {"gap": "HSE06", "wavelength": 589, "thickness": 500}}, "method": {"name": "an absorption spectrum, for the crystal as relaxed in r²SCAN+rVV10", "program": "dft"}, "notes": ["The remaining notes are on the crystal's structure and ground state.", "A partly filled 5f shell has several states in r²SCAN, and a calculation can end in one that is up to 0.1 eV per atom above the lowest, with another gap and another ranking of the magnetic orders.", "The ground state's moments on uranium are the spins alone, without the orbital moments that spin–orbit coupling brings. The real moments on uranium, and their order, may be quite different, or they may vanish.", "With moments on an open 5f shell, the gap in r²SCAN+rVV10 was typically one to two thirds of HSE06's in our tests, both without spin–orbit coupling, which may narrow them.", "r²SCAN+rVV10 can choose the wrong magnetic order, or give one to a crystal that really has none."], "caution": "The crystal's structure or ground state is in some doubt; see the notes after the results.", "structure": {"cell": {"a": 4.012, "c": 14.385}, "sites": [["U", "1a", 0, 0, 0], ["U", "1a", 0, 0, 0.4835], ["H", "1b", "1/3", "2/3", 0.4837], ["H", "1c", "2/3", "1/3", 0.9979], ["I", "1b", "1/3", "2/3", 0.8464], ["Br", "1b", "1/3", "2/3", 0.1346], ["Br", "1c", "2/3", "1/3", 0.3484], ["Br", "1c", "2/3", "1/3", 0.6189]], "relaxed_in": "r²SCAN+rVV10", "starting_structure": "a calculated one from the Open Quantum Materials Database"}, "ground_state": {"method": "r²SCAN+rVV10", "program": "dft", "energy_above_hull_meV_per_atom": 0, "magnetic_order": "antiferromagnetic"}, "notes_on_the_results": {"notes": ["The electrons settled in another state when the spectrum was calculated.", "The remaining notes are on the crystal's structure and ground state.", "In its magnetic order, a distortion shifts atoms by up to 0.02 Å, which is averaged out in the structure that is given."]}, "run_times": {"this_calculation": ["r²SCAN+rVV10 single point with independent-particle optics (16 atoms, 144 k-points, 1 k-point for the optics, 73 empty bands, spin-polarised): 7.0 min on 16 vCPUs (Intel Xeon)."]}}